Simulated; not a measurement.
{"formula": "InTaO4", "space_group": "P2/c", "property": "the elastic constants, and the bulk, shear and Young's moduli, in HSE06+D3", "method": {"name": "small strains in HSE06, starting from the crystal as relaxed in HSE06+D3", "program": "dft", "run_in": "HSE06+D3", "as_run": ["The DFT code strained the relaxed crystal in HSE06+D3. Its stresses are corrected for a coarse k-mesh by runs of r²SCAN+rVV10."], "in_general": "The crystal is relaxed in HSE06, with D3 dispersion if its ground state is in HSE06+D3 or has layers, chains or molecules, and strained slightly along each independent direction, in its magnetic order. Each cell's atoms are relaxed on a coarse k-mesh, and r²SCAN's change of stress on a fine one corrects for that, except in magnetic, correlated or nearly gapless insulators. The moduli are Hill's means at 0 K. The DFT code relaxes the crystal and each strained cell's atoms, and gives the stresses. Our own scripts combine them and fit the constants."}, "notes": ["The DFT code strained the relaxed crystal in HSE06+D3. Its stresses are corrected for a coarse k-mesh by runs of r²SCAN+rVV10."], "structure": {"cell": {"a": 4.811, "b": 5.753, "c": 5.132, "beta": 91.3}, "sites": [["In", "2e", 0, 0.1776, 0.25], ["Ta", "2f", 0.5, 0.6738, 0.25], ["O", "4g", 0.2404, 0.119, 0.5986], ["O", "4g", 0.2847, 0.3978, 0.0633]], "relaxed_in": "HSE06+D3", "starting_structure": "a measured one from the Crystallography Open Database"}, "values": {"bulk_modulus_in_HSE06+D3_in_GPa": 199, "shear_modulus_in_HSE06+D3_in_GPa": 80, "Young's_modulus_in_HSE06+D3_in_GPa": 211}, "notes_on_the_results": {"notes": ["Elastic constants in GPa (atoms relaxed under strains of about 1%, x along a and y in the plane of a and b): C₁₁ = 287, C₁₂ = 167, C₁₃ = 165, C₂₂ = 275, C₂₃ = 122, C₃₃ = 326, C₄₄ = 82.2, C₅₅ = 102, C₆₆ = 82.1, C₁₅ = 3.9, C₂₅ = −7.5, C₃₅ = 21.5, C₄₆ = −10.4.", "A polycrystal, by Hill's mean: bulk modulus 199 GPa, shear modulus 79.7 GPa, Young's modulus 211 GPa, Poisson's ratio 0.32.", "Held at HSE06+D3's lattice and not its own, and with its atoms relaxed, r²SCAN+rVV10 gives a bulk modulus of 202 GPa and a shear modulus of 77.5 GPa."]}, "run_times": {"this_calculation": ["r²SCAN+rVV10 relaxation in a fixed cell for the elastic constants, 9 runs (12 atoms, 150 k-points): from 13 s (5 steps) to 61 s (6 steps) on 16 vCPUs, summing to 5.3 min.", "HSE06+D3 relaxation in a fixed cell for the elastic constants, 8 runs (12 atoms, 24 k-points): from 32 s (4 steps) to 1.9 min (5 steps) on 16 vCPUs, summing to 8.6 min.", "r²SCAN+rVV10 single point for the elastic constants, 12 runs (12 atoms): from 13 s (24 k-points) to 20 s (150 k-points) on 4 vCPUs (Intel Xeon), summing to 3.1 min.", "r²SCAN+rVV10 single point for the elastic constants, 4 runs (12 atoms, 150 k-points): 3 to 7 s each on 16 vCPUs, summing to 18 s.", "Together these used 4.0 vCPU-hours."]}}